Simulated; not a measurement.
{"formula": "EuFe2Cl8", "space_group": "P2/c", "property": "refractive index and optical absorption", "method": {"name": "r²SCAN+U+rVV10 by independent particles, moved to HSE06's gap, without excitons, local fields, phonons or spin–orbit coupling", "program": "dft", "known_error": "We have no test on magnets, and in our tests on 54 other crystals with direct gaps over 1.2 eV, it missed the refractive index measured below the gap by 3% on average."}, "notes": ["HSE06 can hold up moments and open a false gap in a compound that is really a metal, as many with one d electron or a mixed valence are.", "The onsets share the error of HSE06's gap. In our tests on three rock-salt chalcogenides of divalent europium, HSE06's gap was 1 to 1.5 eV narrower than the measured one, and we have no test on its other compounds.", "The remaining notes are on the crystal's structure and ground state.", "r²SCAN can make the volume of a compound of divalent Eu 5% too small.", "Going by its formulas, the lowest mixture of competing phases holds more trivalent Eu than the crystal does. r²SCAN binds that ion too weakly, and so puts the crystal too low against that mixture, by up to about 30 meV per atom.", "r²SCAN puts europium's filled 4f states too high, so the real gap may be much wider than r²SCAN's.", "r²SCAN+U+rVV10 can choose the wrong magnetic order, or give one to a crystal that really has none."], "caution": "Some of these results are doubtful; see the notes after them.", "structure": {"cell": {"a": 6.57, "b": 6.928, "c": 12.932, "beta": 92.63}, "sites": [["Eu", "2e", 0, 0.1702, 0.25], ["Fe", "4g", 0.1722, 0.2522, 0.9113], ["Cl", "4g", 0.1446, 0.1577, 0.6285], ["Cl", "4g", 0.2674, 0.4911, 0.3235], ["Cl", "4g", 0.2134, 0.3328, 0.0775], ["Cl", "4g", 0.3458, -0.0125, 0.871]], "relaxed_in": "r²SCAN+U+rVV10 (U = 2.5 eV on Fe)", "starting_structure": "a guess, made by putting other elements into another crystal's structure, and relaxing or resizing it with learned potentials"}, "values": {"refractive_index_at_long_wavelengths": 2.14, "electronic_permittivity": 4.6, "refractive_index_at_589_nm": 1.34, "refractive_index_at_589_nm_by_polarisation": {"along b": 1.19, "along c": 1.08, "along a": 1.75}, "birefringence_at_long_wavelengths": 0.429, "birefringence_at_589_nm": 0.671, "abbe_number": null, "onset_of_direct_absorption_at_1_per_μm_eV": 1.19, "onset_above_band_gap_eV": 0.0, "onset_of_direct_absorption_at_10_per_μm_eV": 1.23, "direct_absorption_at_589_nm_per_μm": 5.9, "efficiency_of_an_ideal_solar_cell_0.5_μm_thick_by_direct_absorption_percent": 24.9}, "ground_state": {"method": "r²SCAN+U+rVV10", "program": "dft", "energy_above_hull_meV_per_atom": 64, "magnetic_order": "antiferromagnetic", "kind_of_order_is_decided_in_this_method": false}, "notes_on_the_results": {"notes": ["Every transition is moved up by 0.92 eV, which makes the least direct gap 1.19 eV, as in HSE06. That is also its band gap.", "The transition across r²SCAN+U+rVV10's least direct gap is weak: its Kane energy 2|p|²/m is 0.01 eV, as a mean over polarisations. Several states lie at each end, and the Kane energy is summed over those at one end. No transition at that point up to 3.0 eV higher has a mean Kane energy of 1 eV. But absorption is strong just above that gap, so the transition across the least direct gap doesn't describe the edge.", "The polarisations' onsets lie close together: their spread, from where one reaches 1 per μm to where all do, is 0.06 eV.", "Up to 8 eV, the mean ε₂, smoothed by 0.1 eV, has peaks of 6.0 at 1.3 eV, 2.4 at 1.8 eV, 2.7 at 4.3 eV and 1.4 at 7.4 eV.", "Light of 589 nm lies above the direct gap, so the index there is the real part of a complex one, which we haven't tested and which can change fast with the wavelength. The mean index rises by 0.2902 from 656 to 486 nm, for an Abbe number of 1.1, which doesn't count, since the crystal absorbs at or near those wavelengths.", "The mean indices, the absorption, its onsets and the efficiency are from n and k averaged over the three principal polarisations, whose permittivities are the eigenvalues of the complex tensor. The electronic permittivity is the mean of those eigenvalues in the static limit, and so needn't be the mean index squared. At 589 nm the three polarisations have indices of 1.08, 1.19 and 1.75, and coefficients 4πk/λ of 3.7, 13 and 0.66 per μm. Where the polarisations differ much, a real film or powder can be far from their mean, depending on its grains' size and orientation.", "Sunlight (AM1.5G) offers 40.5 mA/cm² above the band gap of 1.19 eV, of which a film 500 nm thick on a mirror, with no reflection at its front, absorbs 30.5. With only the radiative loss of a perfect absorber with that gap, a film's efficiency would be 24.9%. That is as uncertain as the absorption near the edge.", "The shift exceeds the gap that it corrects, so the strength of the absorption near the edge is uncertain. Where that absorption is strong, the index is uncertain too, even at long wavelengths. In a magnet one shift for all transitions is crude, and those within an ion's own shell, which colour many such crystals, are missing. Local fields would lower the index and the absorption most for light polarised perpendicular to its layers. In our tests on four layered semiconductors, that index less the one within the layers was 0.2 to 0.6 too high, so a large birefringence may be half the real one, and a small one many times too small or of the wrong sign. r²SCAN+U+rVV10 misplaces the f levels of Eu, so the transitions from or to them are unreliable.", "The remaining notes are on the crystal's structure and ground state.", "The crystal's relaxation moved far from the starting structure."]}, "run_times": {"this_property": ["HSE06 single point with band energies (44 atoms, 4 k-points, bands at 6 k-points, spin-polarised): 52 s on 32 vCPUs (AMD EPYC).", "r²SCAN+U+rVV10 single point with independent-particle optics (44 atoms, 32 k-points, 298 empty bands, k·p interpolation between the k-points, spin-polarised): 62 min on 32 vCPUs (AMD EPYC).", "r²SCAN+U+rVV10 single point with independent-particle optics (44 atoms, 32 k-points, 1 k-point for the optics, 143 empty bands, spin-polarised): 5.8 min on 16 vCPUs (Intel Xeon).", "Together these used 35 vCPU-hours."]}}